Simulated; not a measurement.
{"formula": "Nb3AuZn", "space_group": "P2_13", "property": "optical response and colour of a metal", "method": {"name": "r²SCAN", "program": "dft", "known_error": "In our tests on 21 metals, its reflectance near 633 nm missed the measured one by 4 percentage points in the median, but by 19 to 28 in copper, TiN and AuAl₂, and in an earlier test by 38 in VN."}, "notes": ["The spectrum is that of independent particles, without local fields or spin–orbit coupling. The free electrons' damping isn't calculated, but taken as 0.1 eV. The transitions between bands are smeared by 0.1 eV, and their lifetimes, which would smooth peaks and dips, are left out.", "A reflectance is a flat surface's at normal incidence, and the colour is that of its mirror reflection in daylight. They and ε are means over polarisations. The film is free-standing and has that mean ε, and the sunlight is AM1.5G. The sphere is far smaller than the wavelength, and a value for a range is a mean over photon energy.", "r²SCAN puts the filled d bands of Au too high, so any transitions from them begin too low, in a true metal by some tenths of an eV.", "The lowest plasmon is taken as the first energy at which ε₁ rises through zero with an ε₂ under 2, or under 5 if that zero is sharp. The strongest peak of energy loss can lie far higher. Over 8 eV ε₁ often grazes zero, so the plasmon can be many eV wide, and another zero could have counted. Its energy hasn't been tested against measurement."], "structure": {"cell": {"a": 6.966}, "sites": [["Nb", "12b", 0.0429, 0.1298, 0.7983], ["Au", "4a", 0.5644, 0.5644, 0.5644], ["Zn", "4a", 0.1864, 0.1864, 0.1864]], "relaxed_in": "r²SCAN", "starting_structure": "a calculated one from the Materials Project"}, "values": {"unscreened_plasma_energy_of_free_electrons_eV": 1.98, "lowest_plasmon_eV": 16.37, "interband_onset_eV": null, "reflectance_percent": {"450 nm": 59, "550 nm": 61, "633 nm": 63, "650 nm": 64}, "permittivity_at_633_nm": {"ε1": -5.0, "ε2": 29}, "interband_ε2": {"0.5 eV": 109, "0.75 eV": 77, "1 eV": 60, "1.25 eV": 50, "1.5 eV": 43, "2 eV": 29, "3 eV": 19, "5 eV": 7.9}, "plasmonic_quality_−ε1/ε2_at_633_nm": 0.17, "colour_CIELAB": {"L*": 83, "a*": 0, "b*": 2, "C*": 2}, "sunlight_absorbed_by_an_opaque_piece_percent": 35, "daylight_through_a_10_nm_film_percent": 16, "absorption_of_a_small_sphere_in_water_um2_per_um3": {"400 to 700 nm": 11, "700 to 1350 nm": 3.2}, "mean_interband_ε2_from_800_to_2500_nm": 65}, "ground_state": {"method": "r²SCAN", "program": "dft", "energy_above_hull_meV_per_atom": 50, "magnetic_order": "none"}, "notes_on_the_results": {"notes": ["With the transitions between bands, the lowest plasmon lies at 16.37 eV, where the mean ε₁ rises through zero and ε₂, with the free electrons' part, is 1.3.", "The mean ε₂ of the transitions between bands is already over 1 at 0.3 eV, the lowest energy that is looked at, so no onset is given. A clear window, in which it stays under 1 just above the plasmon, is looked for only where the plasmon lies under 5 eV.", "The absorption of a small sphere of it in water has no strong, clear peak between 0.5 and 5 eV, but rises to 67 μm² per μm³ by 5 eV. The sphere's plasmon needs ε₁ near −3.5 and a small ε₂."]}, "run_times": {"this_property": ["r²SCAN single point with independent-particle optics (20 atoms, 250 k-points, 302 bands, k·p interpolation between the k-points): 5.8 min on 4 vCPUs (Intel Xeon)."]}}